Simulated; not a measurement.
{"formula": "LaZnAlGe2", "space_group": "P3m1", "property": "orbital make-up of the electronic states", "method": {"name": "r²SCAN, with Löwdin's projections of the states", "program": "our DFT code", "known_error": "In our tests on 61 crystals, our DFT code and VASP agreed within 0.05 eV on a centre and 1 point on a share nine times in ten, but another choice of orbitals often changes a share by 10 to 60% of itself, and typically moves a centre by 0.1 eV, or by 0.3 for an early metal's d and 0.7 for a metal's p."}, "notes": ["Our DFT code projects the states on free atoms' orbitals, made orthogonal by Löwdin's method, and our own script averages over energy, so counts and shares are approximate.", "A shell's centre is the mean energy of the middle 80% of its filled states, over all its element's atoms, and its marks are the means around their 10% and 90% points. Its count includes its share of the bonds, so a formally empty shell has one too.", "In our tests against measurement (in arXiv:1505.05245 and arXiv:2007.11150), r²SCAN put the d states of Zn and Cd 1.6 to 3.2 eV too high.", "Densities of states are of both spins, and are converged to about 5%, except beside narrow peaks and in dips. Those at the Fermi level are averaged over about 0.1 eV, so beside a steep edge they take in its tail.", "The rest of the states lies in shells that aren't named, such as most elements' outer s, or in no orbital, as between the atoms. Most metals' empty p shells aren't projected on, so their neighbours' counts and shares take in part of that weight.", "The d shell of La is wide enough to take in part of the neighbours' states, so its weight in the filled states and at the Fermi level can be too high.", "The f shell of La is empty in the free atom, so its count is mixed in from other states, and its weight in the filled states and at the Fermi level depends much on the projection."], "values": {"filled_shells": {"La 5d": {"electrons_per_atom": 2.1, "centre_eV": -2.8, "lower_mark_eV": -7.9, "upper_mark_eV": -0.9}, "La 4f": {"electrons_per_atom": 0.2, "centre_eV": -1.64, "lower_mark_eV": -5.0, "upper_mark_eV": -0.4}, "Zn 3d": {"electrons_per_atom": 10.0, "centre_eV": -7.53, "lower_mark_eV": -7.8, "upper_mark_eV": -7.2}, "Al 3p": {"electrons_per_atom": 1.9, "centre_eV": -4.41, "lower_mark_eV": -9.5, "upper_mark_eV": -1.7}, "Ge 4s": {"electrons_per_atom": 1.3, "centre_eV": -8.78, "lower_mark_eV": -10.3, "upper_mark_eV": -4.5}, "Ge 4p": {"electrons_per_atom": 3.3, "centre_eV": -2.67, "lower_mark_eV": -5.5, "upper_mark_eV": -1.0}}, "states_at_the_fermi_level_per_eV_per_atom": 0.1, "mean_states_per_eV_per_atom_in_ranges_from_the_fermi_level": {"−1.5 to 0 eV": 0.36, "−0.3 to 0 eV": 0.071, "0 to 0.3 eV": 0.16, "0 to 1.5 eV": 0.4}, "shares_at_the_fermi_level_percent": {"La 5d": 40, "Ge 4p": 35, "La 4f": 7, "Al 3p": 6, "Ge 4s": 2, "Zn 3d": 1, "the rest": 9}, "states_at_the_fermi_level_per_eV_per_atom_of_its_element": {"La 5d": 0.2, "La 4f": 0.036, "Zn 3d": 0.005, "Al 3p": 0.031, "Ge 4s": 0.005, "Ge 4p": 0.091}}, "structure": {"cell": {"a": 4.25, "c": 7.118}, "sites": [["La", "1a", 0, 0, 0], ["Zn", "1b", "1/3", "2/3", 0.3482], ["Al", "1c", "2/3", "1/3", 0.6163], ["Ge", "1b", "1/3", "2/3", 0.7298], ["Ge", "1c", "2/3", "1/3", 0.2593]], "relaxed_in": "r²SCAN", "starting_structure": "a guess, made by putting other elements into another crystal's structure, and relaxing or resizing it with learned potentials"}, "ground_state": {"method": "r²SCAN", "program": "our DFT code", "energy_above_hull_meV_per_atom": 0, "magnetic_order": "none"}, "notes_on_the_results": {"notes": ["Energies are from the Fermi level, and states are counted down to −12 eV, or −17 for La 5d, Zn 3d, Al 3p, Ge 4s and Ge 4p. A shell may have gaps between its marks, so its centre is a mean and needn't be a level. Weight in a distant band can pull a mark far out, and the centre too.", "Within 1.5 eV of the Fermi level the density of states, per eV and atom and averaged over about 0.1 eV, is highest (0.81) at +1.40 eV. Within 1.5 eV of the Fermi level it is lowest (0.068) at −0.10 eV."]}, "run_times": {"this_property": ["Our DFT code, r²SCAN single point with density of states (5 atoms, 500 k-points, 2,916-point k-mesh for the density of states): 48 s on 4 vCPUs (AMD EPYC)."]}}